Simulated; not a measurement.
{"formula": "Ag2TeSe", "space_group": "Cm", "property": "band gap", "method": {"name": "HSE06, without phonons or spin–orbit coupling, but for the values that name the coupling", "program": "dft", "known_error": "In our tests HSE06 closed several narrow gaps, of up to 0.3 eV, and an optical one of 0.75 eV. A zero can also be false where the real crystal has a lower symmetry."}, "notes": ["The calculation keeps the crystal's symmetry, so it could miss a gap that needs orbitals or charges to order, or atoms to pair.", "The remaining notes are on the crystal's structure and ground state.", "r²SCAN+rVV10 puts Cu's and Ag's filled d levels too high, so such a compound's gap is typically 0.6 to 1.1 eV too narrow, and can close."], "structure": {"cell": {"a": 8.129, "b": 4.551, "c": 5.925, "beta": 105.25}, "sites": [["Ag", "2a", 0, 0, 0], ["Ag", "2a", 0.1098, 0, 0.5674], ["Te", "2a", 0.343, 0, 0.0748], ["Se", "2a", 0.4321, 0, 0.5435]], "relaxed_in": "r²SCAN+rVV10", "starting_structure": "a calculated one from the Alexandria database"}, "values": {"band_gap_eV": 0.0, "band_gap_with_spin_orbit_eV": 0.0}, "ground_state": {"method": "r²SCAN+rVV10", "program": "dft", "energy_above_hull_meV_per_atom": 104, "band_gap_eV": 0.0, "band_gap_with_spin_orbit_eV": 0.0, "magnetic_order": "none"}, "notes_on_the_results": {"notes": ["When HSE06 is made self-consistent with spin–orbit coupling, there is still no gap."]}, "run_times": {"this_property": ["HSE06 single point with band energies (4 atoms, 144 k-points, bands at 5 k-points): 79 s on 16 vCPUs (AMD EPYC).", "HSE06 single point (4 atoms, 144 k-points): 48 s on 16 vCPUs (AMD EPYC).", "r²SCAN+SOC single point with band energies (4 atoms, 240 k-points, with a search for the band edges over many further k-points): 20 s on 16 vCPUs (AMD EPYC).", "HSE06+SOC single point with band energies (4 atoms, 144 k-points, bands at 3 k-points): 7.2 min on 16 vCPUs (AMD EPYC).", "r²SCAN single point (4 atoms, 100 k-points): 9 s on 4 vCPUs (AMD EPYC).", "r²SCAN single point (4 atoms, 2,160 k-points): 17 s on 16 vCPUs (AMD EPYC).", "r²SCAN single point with band energies, 2 runs (4 atoms, 450 k-points): 13 s (bands at 516 k-points) and 27 s (bands at 1,926 k-points) on 16 vCPUs (AMD EPYC).", "r²SCAN single point with band energies, 2 runs (4 atoms, 450 k-points): 16 s (bands at 41 k-points) and 16 s (bands at 37 k-points) on 4 vCPUs (AMD EPYC).", "Together these used 2.9 vCPU-hours."]}}